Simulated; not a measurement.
{"material": "A free film of rutile (P4₂/mnm) SnO2 with (100) faces, 6 layers of cations thick, in a 2×1 cell, at its crystal's own lattice, with 2 × (O replaced by NH) on each face of the cell", "series": ["A free film of rutile (P4₂/mnm) SnO2 with (100) faces, 6 layers of cations thick, in a 2×1 cell, at its crystal's own lattice, with both faces ended alike. What changes is the ending."], "method": "Plane-wave PAW DFT in VASP 6.6.1, with static nuclei and a 600 eV cutoff, on a neutral periodic film of Sn12O20N4H4 with 14 Å of vacuum and a dipole correction. It was cut from the crystal's r²SCAN+rVV10 structure (indexed on a cell of 4.748, 4.748 and 3.201 Å at 90.0°, 90.0° and 90.0°), with a face of 6.401 × 4.748 Å at 90.0°. Energies are on a 2×3 k-mesh that is shifted off Γ. Levels are on a 3×4 one with Γ, which can miss a band's edge, and so are HSE06's energies, as differences from r²SCAN+rVV10's. One-shot HSE06 is HSE06's energy and levels on r²SCAN+rVV10's orbitals, without self-consistency. There is no vibrational energy, substrate or electrode. The learned potential PET-MAD, with an electrostatic term of ours, relaxed 519 arrangements of a face on 1 cut of the crystal, with the inside held, and then 48 whole films. It also relaxed 2 starts made from the forms that like films take at another thickness or strain, in a smaller cell or in a like compound. With steps from PET-MAD, r²SCAN+rVV10 relaxed 3 structures, and this is the lowest that keeps the phase. The others ended +0.02 and +0.14 eV from it. No larger cell was searched, and no other phase unless this film or a like one fell into it. Its cations were cut only as they can be in the face's smallest cell. Every atom was free, with no symmetry. The other functionals' values are single points on that structure and on its crystal's. By our own marks, a film keeps its phase if at most a twentieth of its middle layers' bonds break, as few are new, and as vectors they lie within 0.35 Å of the crystal's on average. A bond that moves by over 1.2 Å counts as broken.", "known_errors": ["We have no measured energy for this sort of ending.", "The crystals' ionisation energies in HSE06, one-shot or self-consistent, against 9 from photoemission on oxides and GaN: 7% off on average (our mark is 10%), and 3 are too large in size; the changes between them are 71% off (mark 50%), and 24 of 27 go the right way. This missed our marks.", "A search with twice the effort, from another seed, found a lower form, by over 0.02 J/m², in 3 of 34 films with an ending or moved ions that keep their phase. The largest gain was 0.09 J/m², or 8% of their mean surface energy.", "The records give the forms so found, but a film with no such start may have missed as much.", "With hydrogen on the faces, the levels depend on which of several nearly tied arrangements is lowest. In 33 of our first 94 watered films with several forms, those within 0.1 eV of each other differed by over 0.5 eV in the vacuum's step, and by up to 1.9 eV, or 30% of an ionisation energy.", "In PBEsol, Quantum ESPRESSO's energies for each area differ from VASP's by 1.1% on average, in 82 of our bare films.", "On average over the 16 of our bare SnO2 films that had both, one-shot HSE06 differs from self-consistent HSE06 by 1.1% in the energy for each area, +0.05 eV (+0.6%) in the ionisation energy and +0.01 eV (+0.5%) in the gap."], "thickness_at_the_crystal's_density_nm": 1.42, "r²SCAN+rVV10_phase": "Of the 36 bonds that its middle has as cut, it has broken 0, and it has made 0 new. As vectors they lie 0.05 Å from the crystal's. The coordination there is 6.0. So it keeps its phase.", "energies": {"about": "The film's energy over that of its crystal and the gases, for the area of its two faces, so it's their mean. The cell takes up 4 NH3 and gives off 4 H2O, as free molecules at 0 K.", "surface_energy_J_per_m2": {"r²SCAN+rVV10": 2.088, "r²SCAN": 1.903, "PBEsol": 1.565, "LDA": 1.766, "one-shot HSE06": 1.695, "spread_as_percent_of_the_main_value": 25}, "the_compound's_usual_phase": "rutile (P4₂/mnm)", "the_film's_energy_over_that_phase's_crystal_and_the_gases_meV_per_cation": {"r²SCAN+rVV10": 660.2, "r²SCAN": 601.7, "PBEsol": 494.9, "LDA": 558.4, "one-shot HSE06": 535.7}, "coverage": "6.58 × (O replaced by NH) per nm²", "energy_of_the_change_from_the_bare_film_eV": {"for": "each (O replaced by NH)", "r²SCAN+rVV10": 0.385, "r²SCAN": 0.427, "PBEsol": 0.282, "LDA": 0.217, "one-shot HSE06": 0.333, "methods_agree_on_the_sign": "yes"}}, "r²SCAN+rVV10_stress": {"about": "The film's stress beyond its crystal's, as the mean of its two faces. It's positive where a face would shrink, and x is along the cell's first axis.", "surface_stress_N_per_m": {"xx": 2.74, "yy": -0.54, "xy": 0.0}}, "levels_eV": {"the_top's_vacuum_over_the_bottom's": {"r²SCAN+rVV10": 1.05, "r²SCAN": 1.05, "PBEsol": 1.0, "LDA": 0.99}, "about_the_edges": "Against the vacuum beside each face. The film's own edges are its last filled and first empty levels, wherever in the film they lie. The crystal's edges are those of the bulk, placed by the mean potential at the middle layers' cations, so they leave out surface states and confinement.", "the_film's_own_edges": {"r²SCAN+rVV10": {"top": {"ionisation_energy": 6.84, "electron_affinity": 5.08}, "bottom": {"ionisation_energy": 5.79, "electron_affinity": 4.04}, "gap": 1.75}, "one-shot HSE06": {"top": {"ionisation_energy": 7.52, "electron_affinity": 4.87}, "bottom": {"ionisation_energy": 6.47, "electron_affinity": 3.82}, "gap": 2.64}}, "the_crystal's_edges": {"r²SCAN+rVV10": {"top": {"ionisation_energy": 7.21, "electron_affinity": 5.43}, "bottom": {"ionisation_energy": 6.16, "electron_affinity": 4.38}, "gap": 1.78}, "one-shot HSE06": {"top": {"ionisation_energy": 8.08, "electron_affinity": 5.22}, "bottom": {"ionisation_energy": 7.03, "electron_affinity": 4.17}, "gap": 2.87}}, "change_in_the_crystal's_ionisation_energy_from_the_bare_film_as_the_faces'_mean": {"r²SCAN+rVV10": -1.67, "one-shot HSE06": -1.67, "methods_agree_on_the_sign": "yes"}}, "r²SCAN+rVV10_structure": {"about": "Coordinations are Hoppe's effective ones, with their weighted bond lengths. An anion's charge is Bader's, with its hydrogens'. A face's anions are those down to 1.2 Å under its outer layer of cations.", "space_group_within_0.05_A": "P1", "its_cut_leaves_two_like_faces": true, "the_crystal": {"coordination": 6.0, "bond_A": 2.061, "bader_charge_e": 2.6, "anions": ["8 O on 3 cations at 2.06 Å, -1.30 e"]}, "layers_of_cations_from_the_top": {"coordination": [4.9, 6.0, 6.0, 6.0, 6.0, 4.9], "bond_A": [2.073, 2.072, 2.062, 2.062, 2.069, 2.069], "bader_charge_e": [2.33, 2.56, 2.6, 2.6, 2.56, 2.32]}, "spacings_between_them_A": [2.41, 2.379, 2.379, 2.381, 2.322], "their_changes_from_the_crystal's_percent": [1.5, 0.2, 0.2, 0.3, -2.2], "each_face's_anions_and_any_foreign_ones_inside": {"top": ["1 NH on 2 cations at 2.04 Å, -0.99 e", "1 NH on 3 cations at 2.15 Å, -0.99 e", "1 O on 2 cations at 2.04 Å, -1.25 e", "1 O on 3 cations at 2.11 Å, -1.30 e"], "bottom": ["1 N on 3 cations at 2.08 Å, -1.51 e", "1 NH2 on 2 cations at 2.23 Å, -0.51 e", "1 O on 2 cations at 2.02 Å, -1.20 e", "1 O on 3 cations at 2.06 Å, -1.30 e"]}, "cell_A": [[6.401, 0.0, 0.0], [0.0, 4.748, 0.0], [0.0, 0.0, 29.8]], "fractional_positions": {"H": "0.5007 0.2465 0.7659; 0.0006 0.9388 0.7073; 0.7507 0.5762 0.2781; 0.7507 0.7939 0.2341", "N": "0.5006 0.4125 0.7444; 0.0006 0.7681 0.6851; 0.7506 0.2543 0.3221; 0.7507 0.7850 0.2682", "O": "0.0006 0.2890 0.7325; 0.5005 0.7252 0.6748; 0.2534 0.2218 0.6507; 0.7479 0.2220 0.6507; 0.7529 0.7973 0.5938; 0.2484 0.7972 0.5937; 0.0008 0.2992 0.5732; 0.5004 0.2968 0.5725; 0.5012 0.7018 0.5135; 0.0000 0.6997 0.5132; 0.7509 0.1990 0.4938; 0.2503 0.2018 0.4931; 0.2508 0.8016 0.4345; 0.7504 0.7986 0.4326; 0.5025 0.3000 0.4135; 0.9988 0.2999 0.4135; 0.0047 0.7165 0.3552; 0.4965 0.7164 0.3552; 0.2507 0.2325 0.3337; 0.2506 0.8914 0.2677", "Sn": "0.2497 0.4877 0.7040; 0.7515 0.4877 0.7040; 0.0007 0.0031 0.6234; 0.5005 0.0003 0.6229; 0.7507 0.5000 0.5435; 0.2505 0.4998 0.5431; 0.5024 0.0005 0.4635; 0.9989 0.0000 0.4634; 0.2507 0.5054 0.3855; 0.7506 0.4950 0.3816; 0.0039 0.0045 0.3057; 0.4973 0.0044 0.3056"}}, "run_times": ["a crystal's r²SCAN+rVV10 relaxation in VASP, with steps from PET-MAD (6 atoms): 398 s on 16 vCPUs (AMD EPYC).", "a search of the faces with the learned potential PET-MAD, 5 runs (18 to 40 atoms): 106 to 299 s each on 16 vCPUs (AMD EPYC, Intel Xeon).", "a film's r²SCAN+rVV10 relaxation in VASP, with steps from PET-MAD, 4 runs (18 to 40 atoms): 778 to 1,847 s each on 16 vCPUs (AMD EPYC, Intel Xeon).", "relaxations with the learned potential PET-MAD, 2 runs (40 atoms): 20 to 31 s each on 8 vCPUs (Intel Xeon).", "a film's single points in VASP, in r²SCAN+rVV10, r²SCAN, PBEsol and the LDA, with Bader's charges by critic2, 2 runs (18 to 40 atoms): 473 to 1,055 s each on 16 vCPUs (AMD EPYC).", "a film's one-shot HSE06 single point in VASP, after one in r²SCAN+rVV10, 2 runs (18 to 40 atoms): 584 to 1,613 s each on 16 vCPUs (AMD EPYC).", "a crystal's single points in VASP, in r²SCAN+rVV10, r²SCAN, PBEsol and the LDA, with Bader's charges by critic2, 2 runs (6 to 12 atoms): 265 to 323 s each on 16 vCPUs (AMD EPYC, Intel Xeon).", "a crystal's one-shot HSE06 single point in VASP, after one in r²SCAN+rVV10, 3 runs (6 to 12 atoms): 343 to 631 s each on 16 vCPUs (AMD EPYC).", "a crystal's single points in VASP, in r²SCAN+rVV10, r²SCAN, PBEsol and the LDA, with Bader's charges by critic2 (6 atoms): 162 s on 8 vCPUs (AMD EPYC).", "a molecule's r²SCAN+rVV10 relaxation in VASP, and its single points in the other functionals, 2 runs (3 to 4 atoms): 344 to 457 s each on 16 vCPUs (AMD EPYC, Intel Xeon)."]}